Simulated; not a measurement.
{"series": "The Au–Y system: Hall coefficients", "what_changes": "the structure, and the share of Y where the formulas differ", "about": "These values are gathered from the members' own records, and the series may have further members that aren't given here. A pair of members is compared in the methods that have both. The methods disagree on it if two put it in opposite orders, each by more than any stated margin, and it's otherwise too close to tell if one is within that margin. Signs are counted likewise. A percentage is null where the mean size is within the margin. Agreement between methods doesn't show that they're right.", "quantities": [{"quantity": "the mean weak-field Hall coefficient at 295 K, for equal mean free paths, in 1e-10 m³/C", "methods_and_checks": ["Plane-wave PAW DFT, on perfect crystals at zero pressure, some of which may really be disordered, or stable only at another pressure or temperature. The main method is r²SCAN. Every method takes the main one's 0 K lattice. The transport is semiclassical, and the scattering isn't calculated: all states are assumed to have equal paths. The mean is a third of the Hall tensor's trace, and is negative for electrons. Our Hall coefficients missed their lab check, which was fixed beforehand for equal paths. In 15 nonmagnetic compounds at room temperature, two of them silicides and none an aluminide, the main method's differed from the measured ones by a median 59%, with one sign wrong, and 5 of 14 elements' signs were wrong too. For equal times the compounds' differed by 57%, with no sign wrong. With the phonons' own scattering they differed by 39%, with no sign wrong, in the 14 that gave a value. Most of the measurements are of films or were read off figures, and three doubtful ones were left out. Other studies of three of our worst misses, which we looked for only afterwards, differ from those used by up to tenfold and lie nearer to ours, so these figures may overstate our errors up to twofold."], "members": [{"member": "YAu3 (Pmmn)", "note": "The mean Hall coefficient's sign depends on the scattering: r²SCAN's for equal paths is the opposite of that for equal times, and so may be wrong. In r²SCAN its bands' parts of the mean Hall coefficient for equal paths nearly cancel, so unequal scattering could change even its sign.", "r²SCAN": 1.29, "PBEsol": 0.953, "LAK": 1.76, "HSE06": 1.03, "r²SCAN with spin–orbit coupling": 0.805}, {"member": "YAu2 (I4/mmm)", "note": "The mean Hall coefficient's sign depends on the scattering: r²SCAN's for equal paths is the opposite of that for the phonons' own scattering in r²SCAN and PBEsol, and so may be wrong. In r²SCAN its bands' parts of the mean Hall coefficient for equal paths nearly cancel, so unequal scattering could change even its sign.", "r²SCAN": -0.016, "PBEsol": -0.108, "LAK": -0.378, "HSE06": 0.105, "r²SCAN with spin–orbit coupling": 0.098}, {"member": "YAu (Cmcm)", "note": "In HSE06 the program warned of a possible lower state, with a gap or unpaired spins, though true metals can get that warning too. None was searched for. The mean Hall coefficient's sign depends on the scattering: r²SCAN's for equal paths is the opposite of that for the phonons' own scattering in RPBE, and so may be wrong. In r²SCAN its bands' parts of the mean Hall coefficient for equal paths nearly cancel, so unequal scattering could change even its sign.", "r²SCAN": -0.19, "PBEsol": -0.38, "LAK": 0.227, "HSE06": 0.664, "r²SCAN with spin–orbit coupling": 0.211}, {"member": "YAu (Pm-3m)", "note": "In HSE06 the program warned of a possible lower state, with a gap or unpaired spins, though true metals can get that warning too. None was searched for. In r²SCAN its bands' parts of the mean Hall coefficient for equal paths nearly cancel, so unequal scattering could change even its sign.", "r²SCAN": 0.675, "PBEsol": 0.859, "LAK": 0.502, "HSE06": 0.52, "r²SCAN with spin–orbit coupling": 0.161}, {"member": "Y3Au2 (P4/mbm)", "note": "In HSE06 the program warned of a possible lower state, with a gap or unpaired spins, though true metals can get that warning too. None was searched for. In r²SCAN its bands' parts of the mean Hall coefficient for equal paths nearly cancel, so unequal scattering could change even its sign.", "r²SCAN": 2.27, "PBEsol": 2.2, "LAK": 2.2, "HSE06": 4.39, "r²SCAN with spin–orbit coupling": 8.31}], "agreement": {"margin": 0.05, "all methods": {"on_each_member's_sign": {"agree": 3, "disagree": 2}, "on_each_pair's_order": {"agree": 8, "disagree": 2}}, "PBEsol against r²SCAN": {"on_each_member's_sign": {"agree": 4, "disagree": 0, "too_close_to_tell": 1}, "on_each_pair's_order": {"agree": 10, "disagree": 0}, "mean_difference": -0.101, "mean_absolute_difference_as_percent_of_the_mean_size": 19.7, "mean_absolute_difference_in_changes_between_members_as_percent_of_their_mean_size": 18.7}, "LAK against r²SCAN": {"on_each_member's_sign": {"agree": 3, "disagree": 1, "too_close_to_tell": 1}, "on_each_pair's_order": {"agree": 9, "disagree": 1}, "mean_difference": 0.0564, "mean_absolute_difference_as_percent_of_the_mean_size": 33.6, "mean_absolute_difference_in_changes_between_members_as_percent_of_their_mean_size": 36.2}, "HSE06 against r²SCAN": {"on_each_member's_sign": {"agree": 3, "disagree": 1, "too_close_to_tell": 1}, "on_each_pair's_order": {"agree": 8, "disagree": 2}, "mean_difference": 0.536, "mean_absolute_difference_as_percent_of_the_mean_size": 79.0, "mean_absolute_difference_in_changes_between_members_as_percent_of_their_mean_size": 92.7}, "r²SCAN with spin–orbit coupling against r²SCAN": {"on_each_member's_sign": {"agree": 3, "disagree": 1, "too_close_to_tell": 1}, "on_each_pair's_order": {"agree": 8, "disagree": 1, "too_close_to_tell": 1}, "mean_difference": 1.11, "mean_absolute_difference_as_percent_of_the_mean_size": 170.1, "mean_absolute_difference_in_changes_between_members_as_percent_of_their_mean_size": 224.8}}}, {"quantity": "the mean weak-field Hall coefficient at 295 K, for equal relaxation times, in 1e-10 m³/C", "methods_and_checks": ["Plane-wave PAW DFT, on perfect crystals at zero pressure, some of which may really be disordered, or stable only at another pressure or temperature. The main method is r²SCAN. Every method takes the main one's 0 K lattice. The transport is semiclassical, and the scattering isn't calculated: all states are assumed to have equal times. The mean is a third of the Hall tensor's trace, and is negative for electrons. Our Hall coefficients missed their lab check, which was fixed beforehand for equal paths. In 15 nonmagnetic compounds at room temperature, two of them silicides and none an aluminide, the main method's differed from the measured ones by a median 59%, with one sign wrong, and 5 of 14 elements' signs were wrong too. For equal times the compounds' differed by 57%, with no sign wrong. With the phonons' own scattering they differed by 39%, with no sign wrong, in the 14 that gave a value. Most of the measurements are of films or were read off figures, and three doubtful ones were left out. Other studies of three of our worst misses, which we looked for only afterwards, differ from those used by up to tenfold and lie nearer to ours, so these figures may overstate our errors up to twofold."], "members": [{"member": "YAu3 (Pmmn)", "note": "The mean Hall coefficient's sign depends on the scattering: r²SCAN's for equal paths is the opposite of that for equal times, and so may be wrong. In r²SCAN its bands' parts of the mean Hall coefficient for equal paths nearly cancel, so unequal scattering could change even its sign.", "r²SCAN": -1.63, "PBEsol": -1.85, "LAK": -1.79, "HSE06": -1.46, "r²SCAN with spin–orbit coupling": -2.48}, {"member": "YAu2 (I4/mmm)", "note": "The mean Hall coefficient's sign depends on the scattering: r²SCAN's for equal paths is the opposite of that for the phonons' own scattering in r²SCAN and PBEsol, and so may be wrong. In r²SCAN its bands' parts of the mean Hall coefficient for equal paths nearly cancel, so unequal scattering could change even its sign.", "r²SCAN": -1.71, "PBEsol": -1.7, "LAK": -1.74, "HSE06": -1.76, "r²SCAN with spin–orbit coupling": -1.42}, {"member": "YAu (Cmcm)", "note": "In HSE06 the program warned of a possible lower state, with a gap or unpaired spins, though true metals can get that warning too. None was searched for. The mean Hall coefficient's sign depends on the scattering: r²SCAN's for equal paths is the opposite of that for the phonons' own scattering in RPBE, and so may be wrong. In r²SCAN its bands' parts of the mean Hall coefficient for equal paths nearly cancel, so unequal scattering could change even its sign.", "r²SCAN": -0.292, "PBEsol": -0.374, "LAK": -0.208, "HSE06": 0.212, "r²SCAN with spin–orbit coupling": -0.211}, {"member": "YAu (Pm-3m)", "note": "In HSE06 the program warned of a possible lower state, with a gap or unpaired spins, though true metals can get that warning too. None was searched for. In r²SCAN its bands' parts of the mean Hall coefficient for equal paths nearly cancel, so unequal scattering could change even its sign.", "r²SCAN": 0.53, "PBEsol": 0.864, "LAK": 0.38, "HSE06": 0.604, "r²SCAN with spin–orbit coupling": 0.522}, {"member": "Y3Au2 (P4/mbm)", "note": "In HSE06 the program warned of a possible lower state, with a gap or unpaired spins, though true metals can get that warning too. None was searched for. In r²SCAN its bands' parts of the mean Hall coefficient for equal paths nearly cancel, so unequal scattering could change even its sign.", "r²SCAN": 0.719, "PBEsol": 1.36, "LAK": 0.882, "HSE06": 1.28, "r²SCAN with spin–orbit coupling": 8.96}], "agreement": {"margin": 0.05, "all methods": {"on_each_member's_sign": {"agree": 4, "disagree": 1}, "on_each_pair's_order": {"agree": 9, "disagree": 1}}, "PBEsol against r²SCAN": {"on_each_member's_sign": {"agree": 5, "disagree": 0}, "on_each_pair's_order": {"agree": 9, "disagree": 1}, "mean_difference": 0.137, "mean_absolute_difference_as_percent_of_the_mean_size": 26.4, "mean_absolute_difference_in_changes_between_members_as_percent_of_their_mean_size": 30.5}, "LAK against r²SCAN": {"on_each_member's_sign": {"agree": 5, "disagree": 0}, "on_each_pair's_order": {"agree": 9, "disagree": 0, "too_close_to_tell": 1}, "mean_difference": -0.0186, "mean_absolute_difference_as_percent_of_the_mean_size": 12.0, "mean_absolute_difference_in_changes_between_members_as_percent_of_their_mean_size": 12.5}, "HSE06 against r²SCAN": {"on_each_member's_sign": {"agree": 4, "disagree": 1}, "on_each_pair's_order": {"agree": 10, "disagree": 0}, "mean_difference": 0.252, "mean_absolute_difference_as_percent_of_the_mean_size": 27.8, "mean_absolute_difference_in_changes_between_members_as_percent_of_their_mean_size": 23.5}, "r²SCAN with spin–orbit coupling against r²SCAN": {"on_each_member's_sign": {"agree": 5, "disagree": 0}, "on_each_pair's_order": {"agree": 9, "disagree": 1}, "mean_difference": 1.55, "mean_absolute_difference_as_percent_of_the_mean_size": 194.0, "mean_absolute_difference_in_changes_between_members_as_percent_of_their_mean_size": 263.3}}}, {"quantity": "the transverse magnetoresistance at 295 K, in 10 T and for a path of 10 nm, in %", "methods_and_checks": ["Plane-wave PAW DFT, on perfect crystals at zero pressure, some of which may really be disordered, or stable only at another pressure or temperature. The main method is r²SCAN. Every method takes the main one's 0 K lattice. The transport is semiclassical, and the scattering isn't calculated: all states are assumed to have equal paths. It's a mean over three axes at right angles, and has no lab check."], "members": [{"member": "YAu3 (Pmmn)", "r²SCAN": 2.5, "PBEsol": 2.6, "LAK": 2.4, "HSE06": 2.6, "r²SCAN with spin–orbit coupling": 2.6}, {"member": "YAu2 (I4/mmm)", "r²SCAN": 0.48, "PBEsol": 0.48, "LAK": 0.53, "HSE06": 0.43, "r²SCAN with spin–orbit coupling": 0.43}, {"member": "YAu (Cmcm)", "note": "In HSE06 the program warned of a possible lower state, with a gap or unpaired spins, though true metals can get that warning too. None was searched for.", "r²SCAN": 1.6, "PBEsol": 1.6, "LAK": 1.6, "HSE06": 1.5, "r²SCAN with spin–orbit coupling": 0.99}, {"member": "YAu (Pm-3m)", "note": "In HSE06 the program warned of a possible lower state, with a gap or unpaired spins, though true metals can get that warning too. None was searched for.", "r²SCAN": 0.65, "PBEsol": 0.6, "LAK": 0.72, "HSE06": 0.76, "r²SCAN with spin–orbit coupling": 0.37}, {"member": "Y3Au2 (P4/mbm)", "note": "In HSE06 the program warned of a possible lower state, with a gap or unpaired spins, though true metals can get that warning too. None was searched for.", "r²SCAN": 2.9, "PBEsol": 2.3, "LAK": 2.9, "HSE06": 3.7, "r²SCAN with spin–orbit coupling": 3.3}], "agreement": {"margin": 0.01, "all methods": {"on_each_member's_sign": {"agree": 5, "disagree": 0}, "on_each_pair's_order": {"agree": 8, "disagree": 2}}, "PBEsol against r²SCAN": {"on_each_member's_sign": {"agree": 5, "disagree": 0}, "on_each_pair's_order": {"agree": 9, "disagree": 1}, "mean_difference": -0.11, "mean_absolute_difference_as_percent_of_the_mean_size": 9.2, "mean_absolute_difference_in_changes_between_members_as_percent_of_their_mean_size": 21.7}, "LAK against r²SCAN": {"on_each_member's_sign": {"agree": 5, "disagree": 0}, "on_each_pair's_order": {"agree": 10, "disagree": 0}, "mean_difference": 0.004, "mean_absolute_difference_as_percent_of_the_mean_size": 2.7, "mean_absolute_difference_in_changes_between_members_as_percent_of_their_mean_size": 5.8}, "HSE06 against r²SCAN": {"on_each_member's_sign": {"agree": 5, "disagree": 0}, "on_each_pair's_order": {"agree": 10, "disagree": 0}, "mean_difference": 0.172, "mean_absolute_difference_as_percent_of_the_mean_size": 14.3, "mean_absolute_difference_in_changes_between_members_as_percent_of_their_mean_size": 29.3}, "r²SCAN with spin–orbit coupling against r²SCAN": {"on_each_member's_sign": {"agree": 5, "disagree": 0}, "on_each_pair's_order": {"agree": 9, "disagree": 1}, "mean_difference": -0.088, "mean_absolute_difference_as_percent_of_the_mean_size": 17.7, "mean_absolute_difference_in_changes_between_members_as_percent_of_their_mean_size": 35.9}}}, {"quantity": "the mean weak-field Hall coefficient at 295 K, for the phonons' own scattering, in 1e-10 m³/C", "methods_and_checks": ["Plane-wave PAW DFT, on perfect crystals at zero pressure, some of which may really be disordered, or stable only at another pressure or temperature. The main method is r²SCAN. The linearised Boltzmann equation was solved at 295 K, at each functional's own 0 K lattice and without spin–orbit coupling, with harmonic phonons and their couplings from density-functional perturbation theory. It leaves out thermal expansion, anharmonicity, defects and all other scattering. The mean is a third of the Hall tensor's trace, and is negative for electrons. Our Hall coefficients missed their lab check, which was fixed beforehand for equal paths. In 15 nonmagnetic compounds at room temperature, two of them silicides and none an aluminide, the main method's differed from the measured ones by a median 59%, with one sign wrong, and 5 of 14 elements' signs were wrong too. For equal times the compounds' differed by 57%, with no sign wrong. With the phonons' own scattering they differed by 39%, with no sign wrong, in the 14 that gave a value. Most of the measurements are of films or were read off figures, and three doubtful ones were left out. Other studies of three of our worst misses, which we looked for only afterwards, differ from those used by up to tenfold and lie nearer to ours, so these figures may overstate our errors up to twofold."], "members": [{"member": "YAu2 (I4/mmm)", "note": "With the phonons' scattering, the methods disagree on the mean Hall coefficient's sign.", "r²SCAN": 0.189, "PBEsol": 0.119, "RPBE": -0.198}, {"member": "YAu (Cmcm)", "note": "In HSE06 the program warned of a possible lower state, with a gap or unpaired spins, though true metals can get that warning too. None was searched for. With the phonons' scattering, the methods disagree on the mean Hall coefficient's sign.", "r²SCAN": -0.12, "PBEsol": -0.103, "RPBE": 0.28}, {"member": "YAu (Pm-3m)", "note": "In HSE06 the program warned of a possible lower state, with a gap or unpaired spins, though true metals can get that warning too. None was searched for. In r²SCAN the program puts the Hall tensor's numerical error at over 5%.", "r²SCAN": 0.129, "PBEsol": 0.706, "RPBE": 0.813}], "agreement": {"margin": 0.05, "all methods": {"on_each_member's_sign": {"agree": 1, "disagree": 2}, "on_each_pair's_order": {"agree": 1, "disagree": 2}}, "PBEsol against r²SCAN": {"on_each_member's_sign": {"agree": 3, "disagree": 0}, "on_each_pair's_order": {"agree": 2, "disagree": 1}, "mean_difference": 0.175, "mean_absolute_difference_as_percent_of_the_mean_size": 151.6, "mean_absolute_difference_in_changes_between_members_as_percent_of_their_mean_size": 209.4}, "RPBE against r²SCAN": {"on_each_member's_sign": {"agree": 1, "disagree": 2}, "on_each_pair's_order": {"agree": 1, "disagree": 2}, "mean_difference": 0.232, "mean_absolute_difference_as_percent_of_the_mean_size": 335.8, "mean_absolute_difference_in_changes_between_members_as_percent_of_their_mean_size": 346.6}}}]}